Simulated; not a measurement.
{"formula": "Li2LaAcF8", "space_group": "I-4", "property": "relaxed structure and formation energy", "method": {"name": "r²SCAN", "program": "dft", "known_error": "On oxides and halides in our tests, it missed measured formation enthalpies by 0.07 eV per atom and volumes by 1% on average."}, "notes": ["A learned potential took the relaxation's first steps, and DFT finished it. No distortion of lower symmetry was looked for, except any that an order of spins or orbitals brings, so the crystal may be unstable against one.", "The values with spin–orbit coupling rest on a further run, with no atom moved. All the others leave it out.", "The hull is built from a list of measured and predicted phases of these elements, in the same method. Most of those were relaxed by a learned potential and then loosely by DFT, which in a few left the potential's cell as it was.", "A label such as Li1 counts that element's sites, in the structure's order.", "The formation energy is relative to bcc Li, double hcp La, fcc Ac and F₂ molecules.", "Our list of phases has no other structure of this formula, so none was compared.", "Actinium has no stable isotope, so this crystal is radioactive.", "The gap of a halide in r²SCAN is typically 25 to 35% too narrow, by our tests.", "With spin–orbit coupling a gap in r²SCAN is usually too narrow, so it needn't be nearer the real one than the gap without."], "structure": {"cell": {"a": 5.349, "c": 11.914}, "sites": [["Li", "2a", 0, 0, 0], ["Li", "2c", 0, 0.5, 0.25], ["La", "2b", 0, 0, 0.5], ["Ac", "2d", 0, 0.5, 0.75], ["F", "8g", 0.1388, 0.2289, 0.3312], ["F", "8g", 0.1512, 0.7277, 0.9242]], "relaxed_in": "r²SCAN", "before_relaxation": {"source": "a calculated one from the Alexandria database", "space_group": "I-4", "cell": {"a": 5.436, "c": 11.922}, "sites": [["Li", "2a", 0, 0, 0], ["Li", "2c", 0, 0.5, 0.25], ["La", "2b", 0, 0, 0.5], ["Ac", "2d", 0, 0.5, 0.75], ["F", "8g", 0.1444, 0.2263, 0.3316], ["F", "8g", 0.1567, 0.7255, 0.9237]]}}, "values": {"formation_energy_eV_per_atom": -4.026, "energy_above_hull_meV_per_atom": 59, "cohesive_energy_eV_per_atom": 5.5, "band_gap_eV": 7.54, "gap_is_direct": false, "least_direct_gap_eV": 7.55, "density_g_per_cm3": 5.18, "volume_Å3_per_atom": 14.2, "magnetic_order": "none", "formation_energy_with_spin_orbit_eV_per_atom": -4.025, "band_gap_with_spin_orbit_eV": 7.35, "least_direct_gap_with_spin_orbit_eV": 7.35, "dimensions_of_bonding": 3, "is_polar": false, "nearest_neighbours_Å": {"Li–F": 1.89, "La–F": 2.4, "Ac–F": 2.48}, "neighbours": {"Li1": "4 F at 1.89 Å [LiF₄ tetrahedron, angles 103 to 123°]", "Li2": "4 F at 1.89 Å [LiF₄ tetrahedron, angles 105 to 119°]", "La": "8 F (4 at 2.40 and 4 at 2.47 Å) [LaF₈ triangular dodecahedron]", "Ac": "8 F (4 at 2.48 and 4 at 2.54 Å) [AcF₈ triangular dodecahedron]", "F1": "1 Li at 1.89 Å, 1 La at 2.47 Å and 1 Ac at 2.48 Å", "F2": "1 Li at 1.89 Å, 1 La at 2.40 Å and 1 Ac at 2.54 Å"}, "shortest_distances_of_other_pairs_Å": {"Li–La": 3.78, "Li–Ac": 3.78}, "lowest_mixture_of_other_formulas": [{"formula": "AcF3", "space_group": "P6_3cm", "share_of_atoms": 0.333, "formation_energy_eV_per_atom": -4.577, "structure_is_by_analogy": true}, {"formula": "LaF3", "space_group": "P-3c1", "share_of_atoms": 0.333, "formation_energy_eV_per_atom": -4.508, "structure_is_from": "the Materials Project"}, {"formula": "LiF", "space_group": "Fm-3m", "share_of_atoms": 0.333, "formation_energy_eV_per_atom": -3.171, "structure_is_from": "the Materials Project"}], "energy_above_that_mixture_meV_per_atom": 59}, "notes_on_the_results": {"notes": ["Through its 4 F, each Li shares corners with 4 La and 4 Ac. Through its 8 F, La shares edges with 4 Ac, and corners with 8 Li. Through its 8 F, Ac shares edges with 4 La, and corners with 8 Li.", "No moments survive from a start with parallel spins.", "The band gap is indirect, from Γ to the zone-boundary point k = (0.5, 0.5, 0). The least direct gap lies at Γ. Here k is in the reciprocal axes of the conventional cell."]}, "run_times": {"relaxation_and_ground_state": ["The learned potential PET-MAD, first guess at the structure, which DFT may not use (12 atoms): 8 s on 4 vCPUs (AMD EPYC).", "r²SCAN single point, 3 runs (12 atoms): from 14 s (32 k-points) to 40 s (245 k-points) on 4 vCPUs, summing to 77 s.", "r²SCAN relaxation (12 atoms, 75 k-points, 6 steps): 1.8 min on 4 vCPUs (Intel Xeon).", "r²SCAN single point with band energies, 2 runs (12 atoms, 75 k-points): 35 s (bands at 28 k-points) and 44 s (bands at 81 k-points) on 4 vCPUs (Intel Xeon).", "r²SCAN+SOC single point with band energies (12 atoms, 32 k-points, bands at 10 k-points): 84 s on 4 vCPUs (Intel Xeon).", "r²SCAN+SOC single point with band energies (12 atoms, 32 k-points, with a search for the band edges over many further k-points): 93 s on 16 vCPUs (Intel Xeon).", "Together these used 49 vCPU-minutes."]}}